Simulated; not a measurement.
{"fragment": "BHF2", "formula": "BHF2", "face": "Rh(211)", "about": "Part of a network of reactions for the thermal atomic layer deposition of Rh on itself. The slab was cut from the crystal at rev-vdW-DF2's lattice (a = 3.811 Å), and is 8.4 Å thick, with its lowest 50% of atoms held. It has (111) terraces three atoms wide, between (100) steps. In rev-vdW-DF2's tests of this slab with Cl, CO and an adatom, a finer k-mesh than the energies' moved an energy of adsorption by up to 0.02 eV (1.3%), a wider cell (where the site was the same) by 0.006 eV (0.4%), and more held layers by 0.03 eV (1.7%), where the percentages are of those energies' mean size. The clean slab has no moment in rev-vdW-DF2, but r²SCAN+rVV10 has a magnetic state that is 2 meV an atom lower, which isn't used.", "method": "Plane-wave PAW DFT. rev-vdW-DF2 made the structures and vibrations, from starts that learned potentials proposed, and r²SCAN+rVV10, optB88-vdW and RPBE are single points on those structures. optB88-vdW is close kin to rev-vdW-DF2, so their agreement shows little, and RPBE has no dispersion, so it binds large fragments too weakly. A star marks what is adsorbed. Each fragment is alone in its cell on a clean face, where a film that grows is crowded and rough. Energies are electronic, with no zero-point energy unless they say so. The slab is Rh72, with its lowest 36 atoms held, in a cell of 1.07 nm² by 25 Å, with a dipole correction. Its k-mesh is 2×2 shifted for structures and 3×3 for energies, which are extrapolated from a Gaussian smearing of 0.2 eV. Each energy had a search for lower electronic states. rev-vdW-DF2's also tested for a magnet, and the other methods have spin only where it found one. Free molecules and solids were relaxed in rev-vdW-DF2 too, in cells and meshes of their own, and each method has one cutoff for them and the slab. Atoms count as bonded within 1.22 times the sum of their covalent radii plus 0.1 Å, and hollows of different stacking aren't told apart. Wavenumbers are with the slab held still, so by the reduced mass the stretch of a bond to one of its atoms is too low, by up to about half where that atom is much the lighter.", "search": "The learned potential PET-MAD relaxed 112 starts, which were made by docking it at random sites. Another learned potential relaxed 144 more starts. DFT relaxed 4 of the proposed structures.", "known_errors": ["Against 9 binding energies of H, O and small molecules on Ru, Rh and Ir, derived from measurements, the mean absolute error was 0.33 eV (29% of the mean size) in rev-vdW-DF2, 0.49 (43%) in r²SCAN+rVV10, 0.33 (29%) in optB88-vdW and 0.29 (25%) in RPBE. In rev-vdW-DF2, all of them were too strong. RPBE's error is mostly that of NH₃ and two alkanes, which it binds too weakly or not at all. In rev-vdW-DF2, 7 differences between them of over 0.2 eV (0.61 on average) were 25% off, and 100% had the right sign. So rev-vdW-DF2 missed our pass mark (0.2 eV and 25%, with differences under 50% off and 85% right in sign). Trends between faces are barely tested. No measured case had a halogen, a precursor or a large ligand, or was on Mo or a compound.", "A random 75 early fragments were searched again, about three times as hard and from another seed. In rev-vdW-DF2 that found a state over 0.1 eV lower (3% of a mean formation energy) in 6 of them, by at most 0.8 eV. The larger ones among them had had about 50 to 65 starts on PET-MAD, where later ones have 112."], "first_starts_that_became_something_else_on_PET-MAD": {"BF2* + H*": 112}, "outcome": "No minimum was found in which it stays whole. In rev-vdW-DF2 the lowest of its starts relaxed to BF2* + H*.", "run_times": ["a search for a fragment's poses with the learned potential PET-MAD (76 atoms): 429 s on 16 vCPUs (Intel Xeon).", "relaxations with a learned potential, and not DFT (76 atoms): 28 s on one shared H100.", "rev-vdW-DF2 relaxation of a slab, 5 runs (72 to 76 atoms): 34 to 660 s each on 16 vCPUs (AMD EPYC, Intel Xeon).", "rev-vdW-DF2 single point on a slab, with a search for lower electronic states, 2 runs (72 atoms): 25 to 363 s each on 16 vCPUs (AMD EPYC).", "r²SCAN+rVV10 single point on a slab, with a search for lower electronic states (72 atoms): 122 s on 16 vCPUs (AMD EPYC).", "optB88-vdW single point on a slab, with a search for lower electronic states (72 atoms): 38 s on 16 vCPUs (AMD EPYC).", "RPBE single point on a slab, with a search for lower electronic states (72 atoms): 29 s on 16 vCPUs (AMD EPYC)."]}